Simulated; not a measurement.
{"formula": "Zr2Rh2Ga", "space_group": "Immm", "property": "plasma frequency and Fermi velocity", "method": {"name": "r²SCAN", "program": "The DFT code and BoltzTraP2 26.3.1", "known_error": "In our tests on 28 metals, its plasma frequencies missed the measured ones by 13% in the median and were mostly too high, most of all in the magnets Fe and FeSn, at 1.7 and 2.6 times the measured."}, "notes": ["BoltzTraP2 interpolated the bands from 1024 irreducible k-points. The sums over the Fermi surface are at 300 K, without spin–orbit coupling. The plasma frequency is Drude's, unscreened. All electrons are taken to have one mean free path λ, which isn't calculated. Correlations that make electrons heavier are left out."], "values": {"plasma_frequency_eV": 4.29, "rms_fermi_velocity_1e5_m_per_s": 4.04, "resistivity_times_mean_free_path_1e-16_ohm_m2": 12.2, "lowest_plasma_frequency_eV": 3.21, "highest_plasma_frequency_eV": 5.18, "resistivity_times_mean_free_path_along_best_axis_1e-16_ohm_m2": 9.2, "resistivity_times_mean_free_path_along_worst_axis_1e-16_ohm_m2": 19.2}, "structure": {"cell": {"a": 4.19, "b": 5.528, "c": 7.649}, "sites": [["Zr", "4i", 0, 0, 0.2998], ["Rh", "4g", 0, 0.2619, 0], ["Ga", "2b", 0, 0.5, 0.5]], "relaxed_in": "r²SCAN", "starting_structure": "a calculated one from the Alexandria database"}, "ground_state": {"method": "r²SCAN", "program": "dft", "energy_above_hull_meV_per_atom": 73, "magnetic_order": "none"}, "notes_on_the_results": {"notes": ["The plasma frequency is 5.18 eV along a, 4.25 along c and 3.21 along b, with a root mean square of 4.29. On their own k-mesh, these sums have 0.76 states per eV and atom at the Fermi level.", "The resistivity times λ is 9.20 × 10⁻¹⁶ Ω m² along a, 11.6 along c and 19.2 along b, with a harmonic mean of 12.2."]}, "run_times": {"this_property": ["r²SCAN single point with band energies, 4 runs (5 atoms, 576 k-points): from 21 s (bands at 381 k-points) to 54 s (bands at 320 k-points) on 4 vCPUs (Intel Xeon), summing to 2.3 min.", "r²SCAN single point with band energies (5 atoms, 576 k-points, bands at 1,024 k-points): 13 s on 16 vCPUs (AMD EPYC).", "BoltzTraP2, band interpolation and Boltzmann transport, 3 runs (5 atoms, 4 bands): from 5 s (152 irreducible k-points) to 7 s (1,024 irreducible k-points) on 4 vCPUs (AMD EPYC), summing to 17 s.", "Together these used 14 vCPU-minutes."]}}